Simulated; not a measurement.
{"material": "amorphous SiO₂/largely crystalline HfO₂ with an oxide layer of 50% Ba and 50% La", "family": "dipole layers between amorphous silica and largely crystalline hafnia", "design": {"dopant": "Ba", "codopant": "La", "share": 50}, "added_cations_1e14_per_cm2": {"Ba": 3.63, "La": 3.63}, "method": "Learned potentials made this structure. NEP89 quenched the two films, and PET-MAD relaxed them, and then, with every mass set to 25 u, melted the middle of the stack at 5000 K, held it at 3200 K for 4.5 ps, cooled it to 1400 K in 9 ps and then to 100 K, and relaxed it. r²SCAN at 500 eV (PAW, Γ point, dipole correction) then relaxed it for up to 12 steps, towards 0.12 eV/Å. Atoms tagged 0 stayed where the potentials put them, and those tagged 2 moved as one body. The undoped stacks' and crystalline oxides' values were calculated beforehand in the DFT code, with the same PAW files. A threshold shift is the vacuum step of a blank, which is the same stack with a layer of HfO₂, less this stack's.", "check_against_measurements": "This method missed its check: for six elements, differences between mean shifts were 0.32 V off, where 0.25 was allowed and predicting no change gives 0.44. That supports a large change's direction, and not its size. The other quantities are unchecked. No measured shift was compared for Ba.", "limits": "There is no silicon channel, gate metal or fixed charge, and the layer was put at the interface by hand. The potentials have no explicit long-range electrostatics. PET-MAD's energies favour large dipoles more than r²SCAN's do, so it probably exaggerates differences between layers. The slab's free faces can set its gap. The melt's height is fixed by an assumed volume for each oxide, which the added thickness mostly repeats.", "note": "This is one small glass. Its step scatters from glass to glass by 0.6 to 1.2 V, depending on the layer, so only the mean of many is a prediction. A state's shares are as the DFT code divides it among the atoms, and another division would give other shares.", "zero_of_the_shifts": "The blank only adds HfO₂ to HfO₂, which should shift nothing, yet its vacuum step lies 0.26 ± 0.05 V from that of the stack with no layer, for an unknown cause. So the zero of these shifts is unsure by about that much, and those from the blank were mostly more negative than the measured ones.", "threshold_shift_of_all_cells_V": {"mean": -1.017, "standard_error": 0.071, "cells": 128, "mean_from_the_stack_with_no_layer": -0.752}, "r2SCAN": {"vacuum_step_hafnia_less_silica_eV": -0.012, "slab_gap_eV": 4.181, "highest_filled_state_shares": {"Si": 0.01, "O": 0.94, "Hf": 0.01, "Ba": 0.01, "La": 0.02}, "lowest_empty_state_shares": {"Si": 0.21, "O": 0.7, "Hf": 0.01, "Ba": 0.04, "La": 0.03}, "threshold_shift_V": -1.496, "largest_force_left_eV_per_angstrom": 0.097, "dopants": {"Ba": {"effective_coordination_number": 6.69, "oxygen_bond_angstrom": 2.755, "share_of_its_oxygens_on_Si": 0.54, "share_of_its_oxygens_on_Hf": 0.42}, "La": {"effective_coordination_number": 4.67, "oxygen_bond_angstrom": 2.401, "share_of_its_oxygens_on_Si": 0.58, "share_of_its_oxygens_on_Hf": 0.37}}, "Si_O_Si_bridges": 43, "oxygens_on_one_Si": 10, "O_O_bonds": 0}, "structure_from_the_learned_potentials": {"cell_angstrom": [10.5, 10.5, 30.0], "elements": "Si O O O O O O Si O Si O O Si O Si Si O O O O O O O Si O Si Si Si O Si O O Si O Si O O O Si Si O O O O O O Si Si O O O O O O Si Si O O O O O Si Si O O O O Si O Si O Si O Hf Hf O Hf Hf Hf O O Hf Hf O O Hf Hf O Hf O O O O O O O Hf O Hf Hf O O O Hf O O O O O O Hf O O Hf O O O Hf O O O Hf O O O Hf O Hf O O O O O O O Hf Hf O Hf Hf O O O O O Ba O La Ba O Ba O O O Ba La O O O La O La", "tags": "000101010101000101100110101010011100000101101001111000110010110010111110122221212221221211212122211112212211221111111222222112211121212112212111111111111111111111", "positions_angstrom": [[4.192, 7.309, 6.494], [10.113, 2.678, 7.17], [5.676, 0.878, 5.372], [3.682, 2.852, 10.763], [7.445, 2.252, 6.877], [3.779, 8.055, 12.766], [2.158, 2.069, 6.648], [7.468, 7.899, 13.19], [2.629, 6.923, 6.266], [4.306, 2.832, 15.045], [1.363, 6.406, 8.594], [2.508, 7.708, 10.549], [7.486, 5.762, 8.828], [6.693, 7.176, 8.715], [5.198, 10.013, 6.191], [8.418, 0.284, 10.026], [8.448, 8.192, 6.627], [7.576, 5.148, 10.313], [9.026, 8.251, 12.755], [10.499, 6.681, 6.226], [5.989, 3.708, 5.504], [5.721, 4.022, 11.927], [0.058, 7.719, 10.764], [3.377, 1.341, 7.444], [7.897, 4.506, 16.664], [1.363, 6.176, 6.966], [2.602, 7.838, 13.928], [5.959, 2.256, 6.254], [6.549, 9.241, 12.893], [1.162, 3.162, 7.33], [6.44, 9.789, 7.212], [8.198, 4.362, 12.714], [1.275, 6.706, 10.231], [0.73, 9.87, 12.55], [8.837, 1.728, 7.474], [5.156, 6.067, 6.134], [8.263, 9.516, 9.03], [6.666, 4.734, 7.874], [5.213, 7.354, 9.332], [0.305, 0.854, 12.021], [4.788, 8.552, 5.588], [5.281, 1.282, 12.316], [4.651, 6.317, 10.479], [4.737, 2.256, 7.354], [7.185, 0.465, 10.999], [1.644, 3.34, 8.885], [6.424, 5.077, 6.28], [6.641, 0.364, 12.544], [7.48, 0.986, 13.749], [4.077, 1.334, 15.643], [9.728, 0.336, 10.914], [8.926, 6.031, 8.145], [8.643, 1.626, 9.082], [3.774, 10.405, 6.86], [4.669, 2.772, 12.089], [7.0, 5.049, 11.909], [4.245, 7.67, 8.091], [7.83, 5.786, 5.779], [5.004, 8.647, 10.361], [1.404, 4.589, 6.643], [10.351, 2.022, 13.009], [0.081, 8.36, 12.28], [8.938, 6.659, 6.634], [8.978, 0.225, 6.862], [1.11, 7.482, 13.216], [2.813, 1.052, 8.941], [1.19, 5.358, 11.113], [2.42, 2.252, 9.95], [1.382, 1.672, 11.037], [3.959, 7.712, 11.223], [6.801, 6.619, 12.346], [8.029, 9.513, 7.42], [7.731, 8.023, 17.414], [9.52, 1.481, 24.202], [4.272, 9.314, 23.101], [0.774, 7.875, 24.625], [6.021, 1.479, 24.202], [0.899, 2.754, 18.644], [9.52, 6.73, 24.201], [2.817, 7.126, 19.911], [2.522, 8.198, 22.808], [7.77, 9.317, 23.104], [2.522, 6.727, 24.198], [4.266, 4.408, 20.838], [0.768, 5.435, 24.567], [0.771, 4.064, 23.099], [9.502, 5.312, 20.341], [7.766, 5.437, 24.574], [2.55, 0.306, 20.423], [0.867, 9.513, 20.974], [7.772, 2.629, 24.628], [4.367, 7.634, 17.381], [6.022, 2.95, 22.813], [4.202, 9.594, 20.924], [7.773, 7.879, 24.628], [4.271, 7.876, 24.627], [7.77, 4.067, 23.102], [0.728, 4.209, 21.032], [7.755, 8.092, 19.343], [6.14, 0.505, 20.357], [0.164, 5.043, 15.189], [2.522, 2.947, 22.807], [4.269, 2.626, 24.626], [4.322, 8.316, 19.185], [7.766, 0.188, 24.576], [9.509, 0.228, 22.617], [8.012, 1.802, 16.797], [3.006, 6.38, 14.509], [0.774, 2.626, 24.626], [2.517, 0.223, 22.616], [2.344, 5.306, 20.477], [6.032, 9.584, 18.945], [0.71, 5.984, 19.292], [4.293, 2.868, 19.233], [7.953, 1.509, 20.018], [5.787, 4.272, 18.685], [9.508, 9.501, 19.017], [0.772, 9.314, 23.1], [9.52, 8.202, 22.813], [6.017, 0.227, 22.616], [0.768, 0.185, 24.569], [4.271, 4.065, 23.099], [2.518, 5.473, 22.615], [7.708, 9.575, 20.987], [7.776, 4.25, 21.025], [6.022, 6.728, 24.201], [6.015, 5.476, 22.615], [6.199, 5.325, 20.371], [0.648, 1.434, 20.13], [7.846, 5.952, 19.219], [4.272, 0.185, 24.572], [2.546, 4.071, 18.838], [6.022, 8.2, 22.813], [4.344, 1.617, 20.766], [9.509, 5.477, 22.616], [7.656, 3.102, 18.162], [9.466, 0.29, 20.496], [9.521, 2.952, 22.813], [2.522, 1.478, 24.199], [0.634, 8.117, 19.289], [4.271, 5.434, 24.571], [0.428, 7.832, 17.347], [5.846, 7.249, 20.078], [9.561, 3.674, 18.857], [0.738, 1.844, 16.982], [5.66, 5.818, 15.991], [7.482, 7.462, 14.731], [8.322, 2.934, 14.754], [6.546, 10.237, 16.348], [3.321, 3.934, 15.72], [2.299, 6.066, 16.977], [5.854, 3.299, 15.003], [5.854, 1.759, 18.631], [2.46, 9.473, 18.835], [9.816, 3.676, 10.768], [2.275, 0.174, 16.601], [9.486, 7.366, 20.332], [2.806, 1.545, 18.712], [2.509, 9.007, 14.987], [1.679, 4.627, 13.746], [3.722, 2.999, 13.408], [9.172, 6.572, 16.314]]}, "structure_after_r2SCAN": {"cell_angstrom": [10.5, 10.5, 30.0], "elements": "Si O O O O O O Si O Si O O Si O Si Si O O O O O O O Si O Si Si Si O Si O O Si O Si O O O Si Si O O O O O O Si Si O O O O O O Si Si O O O O O Si Si O O O O Si O Si O Si O Hf Hf O Hf Hf Hf O O Hf Hf O O Hf Hf O Hf O O O O O O O Hf O Hf Hf O O O Hf O O O O O O Hf O O Hf O O O Hf O O O Hf O O O Hf O Hf O O O O O O O Hf Hf O Hf Hf O O O O O Ba O La Ba O Ba O O O Ba La O O O La O La", "tags": "000101010101000101100110101010011100000101101001111000110010110010111110122221212221221211212122211112212211221111111222222112211121212112212111111111111111111111", "positions_angstrom": [[4.192, 7.309, 6.494], [10.113, 2.678, 7.17], [5.676, 0.878, 5.372], [3.763, 2.887, 10.651], [7.445, 2.252, 6.877], [3.743, 8.201, 12.691], [2.158, 2.069, 6.648], [7.44, 7.908, 13.082], [2.629, 6.923, 6.266], [4.194, 2.824, 14.924], [1.363, 6.406, 8.594], [2.469, 7.764, 10.509], [7.486, 5.762, 8.828], [6.693, 7.176, 8.715], [5.198, 10.013, 6.191], [8.494, 0.277, 10.011], [8.448, 8.192, 6.627], [7.597, 5.102, 10.281], [8.989, 8.313, 12.668], [10.499, 6.681, 6.226], [5.989, 3.708, 5.504], [5.744, 4.044, 11.896], [0.02, 7.73, 10.699], [3.377, 1.341, 7.444], [7.759, 4.529, 16.445], [1.363, 6.176, 6.966], [2.57, 7.85, 13.81], [5.959, 2.256, 6.254], [6.507, 9.246, 12.813], [1.162, 3.162, 7.33], [6.44, 9.789, 7.212], [8.233, 4.398, 12.691], [1.259, 6.728, 10.215], [0.718, 9.868, 12.52], [8.837, 1.728, 7.474], [5.156, 6.067, 6.134], [8.263, 9.516, 9.03], [6.666, 4.734, 7.874], [5.213, 7.354, 9.332], [0.351, 0.853, 11.962], [4.788, 8.552, 5.588], [5.311, 1.301, 12.214], [4.603, 6.363, 10.484], [4.737, 2.256, 7.354], [7.33, 0.495, 11.045], [1.644, 3.34, 8.885], [6.424, 5.077, 6.28], [6.648, 0.374, 12.52], [7.44, 0.958, 13.763], [3.861, 1.322, 15.452], [9.898, 0.323, 10.746], [8.926, 6.031, 8.145], [8.643, 1.626, 9.082], [3.774, 10.405, 6.86], [4.692, 2.792, 12.017], [7.029, 5.054, 11.877], [4.245, 7.67, 8.091], [7.83, 5.786, 5.779], [4.997, 8.686, 10.302], [1.404, 4.589, 6.643], [10.303, 1.998, 12.927], [0.048, 8.371, 12.215], [8.938, 6.659, 6.634], [8.978, 0.225, 6.862], [1.083, 7.476, 13.114], [2.813, 1.052, 8.941], [1.179, 5.372, 11.078], [2.457, 2.274, 9.938], [1.48, 1.716, 11.086], [3.925, 7.793, 11.168], [6.812, 6.645, 12.194], [8.029, 9.513, 7.42], [7.597, 8.212, 17.165], [9.298, 1.66, 23.898], [4.05, 9.494, 22.797], [0.551, 8.055, 24.321], [5.799, 1.658, 23.898], [0.684, 2.928, 18.315], [9.298, 6.91, 23.897], [2.647, 7.266, 19.587], [2.3, 8.377, 22.504], [7.548, 9.496, 22.8], [2.299, 6.906, 23.894], [4.045, 4.568, 20.535], [0.546, 5.614, 24.263], [0.549, 4.243, 22.795], [9.285, 5.479, 20.058], [7.544, 5.616, 24.27], [2.326, 0.493, 20.129], [0.654, 9.692, 20.68], [7.55, 2.808, 24.324], [4.275, 7.798, 17.125], [5.799, 3.129, 22.508], [4.003, 9.784, 20.627], [7.55, 8.058, 24.324], [4.048, 8.055, 24.323], [7.548, 4.246, 22.798], [0.511, 4.388, 20.732], [7.533, 8.269, 19.077], [5.896, 0.672, 20.094], [0.131, 5.135, 15.145], [2.299, 3.126, 22.503], [4.047, 2.805, 24.322], [4.139, 8.484, 18.916], [7.544, 0.367, 24.272], [9.287, 0.407, 22.313], [7.866, 1.833, 16.727], [3.033, 6.383, 14.307], [0.551, 2.805, 24.322], [2.294, 0.402, 22.312], [2.127, 5.474, 20.182], [5.833, 9.757, 18.675], [0.492, 6.18, 19.005], [4.05, 3.04, 18.93], [7.728, 1.701, 19.769], [5.559, 4.442, 18.385], [9.31, 9.686, 18.745], [0.55, 9.493, 22.796], [9.298, 8.381, 22.509], [5.794, 0.406, 22.312], [0.546, 0.364, 24.265], [4.049, 4.244, 22.795], [2.296, 5.652, 22.311], [7.495, 9.762, 20.696], [7.545, 4.414, 20.71], [5.799, 6.907, 23.897], [5.793, 5.655, 22.311], [5.972, 5.498, 20.072], [0.425, 1.604, 19.806], [7.631, 6.126, 18.912], [4.049, 0.364, 24.268], [2.315, 4.255, 18.538], [5.8, 8.38, 22.509], [4.077, 1.801, 20.475], [9.287, 5.656, 22.312], [7.433, 3.184, 18.006], [9.25, 0.479, 20.209], [9.299, 3.131, 22.509], [2.299, 1.657, 23.895], [0.412, 8.309, 19.02], [4.049, 5.613, 24.267], [0.275, 8.055, 17.082], [5.642, 7.421, 19.82], [9.364, 3.841, 18.607], [0.472, 2.028, 16.644], [5.507, 5.816, 15.792], [7.418, 7.406, 14.589], [8.354, 2.913, 14.752], [6.312, 10.307, 16.104], [3.223, 3.951, 15.586], [2.17, 6.318, 16.768], [5.747, 3.23, 14.922], [5.629, 1.924, 18.4], [2.266, 9.64, 18.556], [9.826, 3.663, 10.761], [1.988, 0.253, 16.36], [9.261, 7.536, 20.045], [2.56, 1.72, 18.399], [2.414, 8.96, 14.918], [1.63, 4.622, 13.699], [3.671, 3.0, 13.272], [9.011, 6.599, 16.25]]}, "run_times": ["melt and quench of 2 cells with the learned potential PET-MAD, 64 runs (162 atoms): 1,986 to 5,332 s each on 4 vCPUs (AMD EPYC, Intel Xeon).", "r²SCAN relaxation, 128 runs (162 atoms): 138 to 1,000 s each on 16 vCPUs (AMD EPYC, Intel Xeon).", "HSE06 single point, 4 runs (162 atoms): 457 to 751 s each on 16 vCPUs (AMD EPYC)."]}